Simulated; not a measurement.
{"formula": "Ti3Fe4Si4", "space_group": "Immm", "property": "plasma frequency and Fermi velocity", "method": {"name": "r²SCAN", "program": "The DFT code and BoltzTraP2 26.3.1", "known_error": "In our tests on 28 metals, its plasma frequencies missed the measured ones by 13% in the median and were mostly too high, most of all in the magnets Fe and FeSn, at 1.7 and 2.6 times the measured."}, "notes": ["BoltzTraP2 interpolated the bands from 1074 irreducible k-points. The sums over the Fermi surface are at 300 K, without spin–orbit coupling. The plasma frequency is Drude's, unscreened. All electrons are taken to have one mean free path λ, which isn't calculated. Correlations that make electrons heavier are left out.", "These are the figures of the magnetic order that is given, and can change much with that order.", "The remaining notes are on the crystal's structure and ground state.", "r²SCAN puts the magnetic metals Cr, Fe and Co too low in energy beside many of their compounds, so one that has been made can seem unstable, most of all where that element is among its competing phases.", "r²SCAN can give a metal moments that are too large, or that the real one lacks, and can choose the wrong order."], "caution": "The crystal's structure or ground state is in some doubt; see the notes after the results.", "values": {"plasma_frequency_eV": 2.33, "rms_fermi_velocity_1e5_m_per_s": 2.23, "resistivity_times_mean_free_path_1e-16_ohm_m2": 22.3, "lowest_plasma_frequency_eV": 1.97, "highest_plasma_frequency_eV": 2.5, "resistivity_times_mean_free_path_along_best_axis_1e-16_ohm_m2": 19.9, "resistivity_times_mean_free_path_along_worst_axis_1e-16_ohm_m2": 29.1}, "structure": {"cell": {"a": 3.475, "b": 6.714, "c": 12.56}, "sites": [["Ti", "2a", 0, 0, 0], ["Ti", "4j", 0.5, 0, 0.3794], ["Fe", "8l", 0, 0.296, 0.326], ["Si", "4h", 0, 0.1882, 0.5], ["Si", "4i", 0, 0, 0.2213]], "relaxed_in": "r²SCAN", "starting_structure": "a guess, made by putting other elements into a known structure and scaling its cell"}, "ground_state": {"method": "r²SCAN", "program": "dft", "energy_above_hull_meV_per_atom": 77, "magnetic_order": "antiferromagnetic"}, "notes_on_the_results": {"notes": ["The plasma frequency is 2.50 eV along a, 2.48 along b and 1.97 along c, with a root mean square of 2.33. On their own k-mesh, these sums have 0.55 states per eV and atom at the Fermi level.", "The resistivity times λ is 19.9 × 10⁻¹⁶ Ω m² along a, 20.0 along b and 29.1 along c, with a harmonic mean of 22.3.", "The remaining notes are on the crystal's structure and ground state.", "Against the structure on which the magnetic orders were first compared, the lowest one's relaxation strains the crystal by up to 3.1%."]}, "run_times": {"this_property": ["r²SCAN single point with band energies, 6 runs (11 atoms, 648 k-points, spin-polarised): from 31 s (bands at 152 k-points) to 44 s (bands at 320 k-points) on 16 vCPUs (AMD EPYC), summing to 3.6 min.", "BoltzTraP2, band interpolation and Boltzmann transport, 3 runs (11 atoms, 12 bands): from 5 s (152 irreducible k-points) to 8 s (1,074 irreducible k-points) on 4 vCPUs (AMD EPYC), summing to 19 s.", "Together these used 60 vCPU-minutes."]}}